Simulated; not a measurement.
{"formula": "BaSc2F8", "space_group": "C2/m", "property": "band gap", "method": {"name": "HSE06, without phonons or spin–orbit coupling, but for the values that name the coupling", "program": "dft"}, "notes": ["Coordinates of k are in the reciprocal axes of the conventional cell."], "values": {"band_gap_eV": 8.03, "gap_type": "indirect, but nearly direct", "valence_top_at": "zone-boundary point k = (0, 1, 0)", "conduction_bottom_at": "Γ", "least_direct_gap_eV": 8.06, "least_direct_gap_at": "zone-boundary point k = (0, 1, 0)", "band_gap_with_spin_orbit_eV": 8.03}, "structure": {"cell": {"a": 6.61, "b": 10.093, "c": 4.097, "beta": 98.14}, "sites": [["Ba", "2a", 0, 0, 0], ["Sc", "4h", 0, 0.3265, 0.5], ["F", "4g", 0, 0.2697, 0], ["F", "4i", 0.4043, 0, 0.2348], ["F", "8j", 0.1893, 0.1429, 0.5566]], "relaxed_in": "r²SCAN", "starting_structure": "a calculated one from the Alexandria database"}, "ground_state": {"method": "r²SCAN", "program": "dft", "energy_above_hull_meV_per_atom": 16, "band_gap_eV": 6.2, "magnetic_order": "none"}, "notes_on_the_results": {"notes": ["Spin–orbit coupling doesn't change the gap in r²SCAN on this structure, and so is taken not to change HSE06's."], "on_the_method": {"known_error": "In our tests on 19 halides to which it gave over 6 eV, HSE06 was 2 eV narrower than the measured gap on average."}}, "run_times": {"this_property": ["HSE06 single point with band energies (11 atoms, 36 k-points, bands at 5 k-points): 11 s on 16 vCPUs (AMD EPYC).", "r²SCAN+SOC single point with band energies (11 atoms, 80 k-points, with a search for the band edges over many further k-points): 9 s on 16 vCPUs (AMD EPYC).", "Together these used 5.3 vCPU-minutes.", "Of these, the runs added for a study of the band edges with spin–orbit coupling (methods run: r²SCAN+SOC) used 2.4 vCPU-minutes.", "A calculation may also rest on runs that weren't added for it."]}}